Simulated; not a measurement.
{"formula": "Zr2TiNiPd3As4", "space_group": "Pm", "property": "plasma frequency and Fermi velocity", "method": {"name": "r²SCAN", "program": "The DFT code and BoltzTraP2 26.3.1", "known_error": "In our tests on 28 metals, its plasma frequencies missed the measured ones by 13% in the median and were mostly too high, most of all in the magnets Fe and FeSn, at 1.7 and 2.6 times the measured."}, "notes": ["BoltzTraP2 interpolated the bands from 774 irreducible k-points. The sums over the Fermi surface are at 300 K, without spin–orbit coupling. The plasma frequency is Drude's, unscreened. All electrons are taken to have one mean free path λ, which isn't calculated. Correlations that make electrons heavier are left out."], "caution": "Some of these results are doubtful; see the notes after them.", "values": {"plasma_frequency_eV": 1.08, "rms_fermi_velocity_1e5_m_per_s": 2.23, "resistivity_times_mean_free_path_1e-16_ohm_m2": 105, "lowest_plasma_frequency_eV": 0.82, "highest_plasma_frequency_eV": 1.3, "resistivity_times_mean_free_path_along_best_axis_1e-16_ohm_m2": 74.0, "resistivity_times_mean_free_path_along_worst_axis_1e-16_ohm_m2": 180}, "structure": {"cell": {"a": 6.51, "b": 3.875, "c": 7.544, "beta": 90.42}, "sites": [["Zr", "1a", 0, 0, 0], ["Zr", "1b", 0.4329, 0.5, 0.5051], ["Ti", "1a", 0.508, 0, 0.1292], ["Ni", "1b", 0.3354, 0.5, 0.8744], ["Pd", "1a", 0.1198, 0, 0.3812], ["Pd", "1a", 0.5961, 0, 0.7599], ["Pd", "1b", 0.8211, 0.5, 0.2613], ["As", "1a", 0.2042, 0, 0.7045], ["As", "1a", 0.7181, 0, 0.4417], ["As", "1b", 0.2347, 0.5, 0.1756], ["As", "1b", 0.7103, 0.5, 0.9424]], "relaxed_in": "r²SCAN", "starting_structure": "a calculated one from the Open Quantum Materials Database"}, "ground_state": {"method": "r²SCAN", "program": "dft", "energy_above_hull_meV_per_atom": 26, "magnetic_order": "none"}, "notes_on_the_results": {"notes": ["The plasma frequency is 1.30 eV at 24° from a, 1.07 along b and 0.82 at 17° from [101], with a root mean square of 1.08. On their own k-mesh, these sums have 0.16 states per eV and atom at the Fermi level.", "The resistivity times λ is 74.0 × 10⁻¹⁶ Ω m² at 24° from a, 104 along b and 180 at 16° from [101], with a harmonic mean of 105.", "In this method it has few carriers, whose number rests on a slight overlap of the bands, so these figures are only rough."]}, "run_times": {"this_property": ["r²SCAN single point with band energies, 5 runs (11 atoms, 240 k-points): from 22 s (bands at 110 k-points) to 81 s (bands at 774 k-points) on 16 vCPUs (Intel Xeon), summing to 4.5 min.", "BoltzTraP2, band interpolation and Boltzmann transport, 3 runs (11 atoms, 4 bands): from 2 s (110 irreducible k-points) to 4 s (774 irreducible k-points) on 4 vCPUs (AMD EPYC), summing to 9 s.", "Together these used 73 vCPU-minutes."]}}